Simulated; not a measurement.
{"formula": "BaErAgTe3", "space_group": "Cmcm", "property": "relaxed structure and formation energy", "method": {"name": "r²SCAN+rVV10", "program": "our DFT code"}, "notes": ["A learned potential took the relaxation's first steps, and DFT finished it. No distortion of lower symmetry was looked for, except any that an order of spins or orbitals brings, so the crystal may be unstable against one.", "The values with spin–orbit coupling rest on a further run, with no atom moved. All the others leave it out. In our tests on six compounds, our DFT code and VASP differed by 0.01 eV per atom on average in the coupling's effect on the formation energy.", "The hull is built from a list of measured and predicted phases of these elements, in the same method. Most of those were relaxed by a learned potential and then loosely by DFT, which in a few left the potential's cell as it was.", "A label such as Te1 counts that element's sites, in the structure's order.", "Our list of phases has no other structure of this formula, so none was compared.", "Er is calculated as trivalent, with its 4f electrons held in the core, so their moment and levels are left out. Its PAW file is pslibrary's, regenerated with an added f projector that was set by agreement with VASP.", "Holding 4f in the core leaves false steps in formation energy from one lanthanide to the next. The energy above the hull mostly cancels these steps. A frozen 4f shell overstates the lanthanides' contraction. In our r²SCAN tests against measured cells, insulators' volumes were typically 2% too large with Pr or Nd and 1 to 2% too small with Dy to Tm, against 0.5% too large with Y, La or Lu.", "r²SCAN+rVV10 puts Cu's and Ag's filled d levels too high, so such a compound's gap is typically 0.6 to 1.1 eV too narrow, and can close.", "With spin–orbit coupling a gap in r²SCAN+rVV10 is usually too narrow, so it needn't be nearer the real one than the gap without.", "Its values with spin–orbit coupling are our DFT code's without it, plus the changes that VASP finds in r²SCAN, since our DFT code can't add it with our PAW files that hold 4f electrons in the core."], "values": {"formation_energy_eV_per_atom": -1.472, "energy_above_hull_meV_per_atom": 0, "band_gap_eV": 0.98, "gap_is_direct": false, "least_direct_gap_eV": 1.31, "density_g_per_cm3": 6.97, "volume_Å3_per_atom": 31.59, "magnetic_order_without_4f_moments": "none", "formation_energy_with_spin_orbit_eV_per_atom": -1.459, "band_gap_with_spin_orbit_eV": 0.74, "least_direct_gap_with_spin_orbit_eV": 1.11, "dimensions_of_bonding": 3, "is_polar": false, "nearest_neighbours_Å": {"Ag–Te": 2.78, "Er–Te": 3.07, "Ba–Te": 3.46}, "neighbours": {"Ag": "4 Te (2 at 2.78 and 2 at 2.79 Å) and 4 Er at 3.64 Å [AgTe₄ tetrahedron]", "Ba": "8 Te (2 at 3.46, 4 at 3.57 and 2 at 3.82 Å)", "Er": "6 Te (2 at 3.07 and 4 at 3.10 Å) and 4 Ag at 3.64 Å [ErTe₆ octahedron, angles 85 to 95°]", "Te1": "2 Ag at 2.79 Å (107° apart), 2 Er at 3.07 Å and 2 Ba at 3.46 Å", "Te2": "1 Ag at 2.78 Å, 2 Er at 3.10 Å and 3 Ba (2 at 3.57 and 1 at 3.82 Å)"}, "shortest_distances_of_other_pairs_Å": {"Ag–Ba": 3.88}, "lowest_mixture_of_other_formulas": [{"formula": "BaEr2Te4", "space_group": "Pnma", "share_of_atoms": 0.583, "formation_energy_eV_per_atom": -1.822, "structure_is_from": "the Materials Project"}, {"formula": "BaAg2Te2", "space_group": "Pnma", "share_of_atoms": 0.417, "formation_energy_eV_per_atom": -0.917, "structure_is_from": "the Materials Project"}], "energy_above_that_mixture_meV_per_atom": -27}, "structure": {"cell": {"a": 4.478, "b": 14.934, "c": 11.339}, "sites": [["Ag", "4c", 0, 0.4677, 0.25], ["Ba", "4c", 0, 0.7557, 0.25], ["Er", "4a", 0, 0, 0], ["Te", "4c", 0, 0.0792, 0.25], ["Te", "8f", 0, 0.3618, 0.0489]], "relaxed_in": "r²SCAN+rVV10", "before_relaxation": {"source": "a calculated one from the Alexandria database", "space_group": "Cmcm", "cell": {"a": 4.521, "b": 15.155, "c": 11.466}, "sites": [["Ag", "4c", 0, 0.4686, 0.25], ["Ba", "4c", 0, 0.7569, 0.25], ["Er", "4a", 0, 0, 0], ["Te", "4c", 0, 0.0798, 0.25], ["Te", "8f", 0, 0.3628, 0.049]]}}, "notes_on_the_results": {"notes": ["Through its 4 Te, Ag shares edges with 3 Ba and 4 Er, and corners with 2 Ag (Ag–Te–Ag 107°) and 4 Ba. Through its 8 Te, Ba shares faces with 2 Ba, edges with 3 Ag, 4 Ba and 6 Er, and corners with 4 Ag and 4 Er. Through its 6 Te, Er shares edges with 4 Ag, 6 Ba and 2 Er, and corners with 4 Ba and 2 Er (Er–Te–Er 135°).", "The formation energy is relative to fcc Ag, bcc Ba, hcp Er (taken without spin, though weak 5d moments would lower that metal by about 20 meV per atom in r²SCAN with 4f frozen) and trigonal Te.", "The relaxed crystal is itself among the listed phases, one built by analogy with a form of BaYAgTe₃.", "No moments survive from a start with parallel spins.", "The band gap is indirect, from Γ to the zone-boundary point k = (0, 1, 0). The least direct gap lies at the zone-boundary point k = (0, 1, 0). Here k is in the reciprocal axes of the conventional cell.", "In VASP's r²SCAN, the gap with spin–orbit coupling is 0.78 eV, against 1.02 eV without it. Its band edges weren't searched for again with spin–orbit coupling, so its gap with that may be too wide."], "on_the_method": {"known_error": "On compounds with a large volume per atom in our tests, it missed measured formation enthalpies by 0.06 eV per atom and volumes by 1.7% on average. Its competing phases and elements may have used any of our builds. Put on one zero, their energies agreed within 0.13 meV per atom in nine of ten, but about one magnetic run in fifty ended in another state."}}, "run_times": {"relaxation_and_ground_state": ["The learned potential PET-OMat, first guess at the structure, which DFT may not use (12 atoms): 7 s on 4 vCPUs (Intel Xeon).", "Our DFT code, r²SCAN+rVV10 single point, 2 runs (12 atoms): 13 s (120 k-points) and 14 s (24 k-points, spin-polarised) on 4 vCPUs (AMD EPYC).", "Our DFT code, r²SCAN+rVV10 relaxation (12 atoms, 81 k-points, 5 steps): 13 s on 16 vCPUs (Intel Xeon).", "Our DFT code, r²SCAN+rVV10 single point with band energies, 2 runs (12 atoms, 81 k-points): 6 s (bands at 16 k-points) and 15 s (bands at 82 k-points) on 16 vCPUs (Intel Xeon)."]}}